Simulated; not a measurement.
{"formula": "La13Ag2", "space_group": "P-1", "property": "plasma frequency and Fermi velocity", "method": {"name": "r²SCAN", "program": "The DFT code and BoltzTraP2 26.3.1", "known_error": "In our tests on 28 metals, its plasma frequencies missed the measured ones by 13% in the median and were mostly too high, most of all in the magnets Fe and FeSn, at 1.7 and 2.6 times the measured."}, "notes": ["BoltzTraP2 interpolated the bands from 4700 irreducible k-points. The sums over the Fermi surface are at 300 K, without spin–orbit coupling. The plasma frequency is Drude's, unscreened. All electrons are taken to have one mean free path λ, which isn't calculated. Correlations that make electrons heavier are left out.", "These are the figures of the magnetic order that is given, and can change much with that order."], "caution": "The crystal's structure or ground state is in some doubt; see the notes after the results.", "structure": {"cell": {"a": 6.721, "b": 8.833, "c": 9.796, "alpha": 68.67, "beta": 77.95, "gamma": 81.44}, "sites": [["La", "1a", 0, 0, 0], ["La", "2i", 0.0506, 0.4244, 0.6985], ["La", "2i", 0.2122, 0.1775, 0.2348], ["La", "2i", 0.2509, 0.5989, 0.9481], ["La", "2i", 0.2749, 0.9858, 0.6432], ["La", "2i", 0.4716, 0.3638, 0.4212], ["La", "2i", 0.4756, 0.7889, 0.1579], ["Ag", "2i", 0.1229, 0.7861, 0.4485]], "relaxed_in": "r²SCAN", "starting_structure": "a calculated one from the Alexandria database"}, "values": {"plasma_frequency_eV": 1.63, "rms_fermi_velocity_1e5_m_per_s": 1.7, "resistivity_times_mean_free_path_1e-16_ohm_m2": 34.8, "lowest_plasma_frequency_eV": 1.47, "highest_plasma_frequency_eV": 1.75, "resistivity_times_mean_free_path_along_best_axis_1e-16_ohm_m2": 31.2, "resistivity_times_mean_free_path_along_worst_axis_1e-16_ohm_m2": 39.7}, "ground_state": {"method": "r²SCAN", "program": "dft", "energy_above_hull_meV_per_atom": 13, "magnetic_order": "antiferromagnetic"}, "notes_on_the_results": {"notes": ["The plasma frequency is 1.75 eV at 13° from [011], 1.65 at 25° from the normal to the ac plane and 1.47 at 23° from the normal to the bc plane, with a root mean square of 1.63. On their own k-mesh, these sums have 1.23 states per eV and atom at the Fermi level.", "The resistivity times λ is 31.2 × 10⁻¹⁶ Ω m² at 6° from [011], 34.5 at 17° from [01−1] and 39.7 at 15° from the normal to the bc plane, with a harmonic mean of 34.8.", "The remaining notes are on the crystal's structure and ground state.", "Only some starts reach its moments, and DFT often gives such a metal moments that the real one lacks, so this one's may not be real."]}, "run_times": {"this_property": ["r²SCAN single point with band energies, 17 runs (15 atoms, 180 k-points, spin-polarised): from 6.9 min (bands at 86 k-points) to 13 min (bands at 550 k-points) on 16 vCPUs (AMD EPYC), summing to 3.0 h.", "BoltzTraP2, band interpolation and Boltzmann transport, 4 runs (15 atoms, 24 bands): from 4 s (86 irreducible k-points) to 15 s (1,651 irreducible k-points) on 4 vCPUs (AMD EPYC), summing to 27 s.", "BoltzTraP2, band interpolation and Boltzmann transport (15 atoms, 24 bands, 4,700 irreducible k-points): 2.2 min on 32 vCPUs (AMD EPYC).", "Together these used 49 vCPU-hours."]}}